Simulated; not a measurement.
{"formula": "Ag25Bi3O18", "space_group": "P-3", "property": "point defect", "of": {"defect": "interstitial H"}, "method": {"name": "r²SCAN supercell at one k-point, searched from several starting structures in PBEsol, corrected for its size, and set against HSE06's band edges", "program": "VASP 6.6.1, with our DFT code for the band edges and the permittivity, and pydefect 0.10.1 for the correction", "known_error": "This sort of defect wasn't checked systematically, but donors' levels deeper than 0.1 eV were 0.4 eV from measured ones on average, and anion vacancies' 0.6 eV; formation energies were 0.5 eV off for Schottky and Frenkel pairs, nearly all in halides, and a like calculation of neutral oxygen vacancies was 0.8 eV off."}, "notes": ["The remaining notes are on the crystal's structure and ground state.", "r²SCAN puts Cu's and Ag's filled d levels too high, so such a compound's gap is typically 0.8 to 1.5 eV too narrow, and can close."], "caution": "Some of these results are doubtful; see the notes after them.", "structure": {"cell": {"a": 11.59, "c": 6.276}, "sites": [["Ag", "1a", 0, 0, 0], ["Ag", "3e", 0.5, 0, 0], ["Ag", "3f", 0.5, 0, 0.5], ["Ag", "6g", 0.0186, 0.2676, 0.1551], ["Ag", "6g", 0.0501, 0.7439, 0.3382], ["Ag", "6g", 0.234, 0.4831, 0.7465], ["Bi", "1b", 0, 0, 0.5], ["Bi", "2d", "1/3", "2/3", 0.2315], ["O", "6g", 0.0756, 0.1715, 0.7032], ["O", "6g", 0.1564, 0.4646, 0.0556], ["O", "6g", 0.1835, 0.6742, 0.4451]], "relaxed_in": "r²SCAN", "starting_structure": "a measured one from the Crystallography Open Database"}, "values": {"host_band_gap_eV": 1.1, "stable_charges": [1, -1], "further_charges_may_be_stable": true, "transition_levels": [{"charges": "+1/-1", "above_valence_band_eV": 0.99, "below_conduction_band_eV": 0.11}], "formation_energy_with_fermi_level_at_valence_band_top_eV": {"+1": -0.44, "-1": 1.53}, "formation_energy_with_fermi_level_in_mid_gap_eV": 0.1, "growth_for_these_energies": {"chemical_potentials_from_elements_at_0_K_eV": {"H": -1.38}, "in_equilibrium_with": ["solid Ag₅BiO₄ from the Materials Project", "solid Ag₃O from the Materials Project", "solid H₂O from the Materials Project"]}}, "ground_state": {"method": "r²SCAN", "program": "our DFT code", "energy_above_hull_meV_per_atom": 0, "magnetic_order": "none"}, "notes_on_the_results": {"notes": ["Charges from +1 to −1 were calculated, in a supercell of 92 atoms whose images lie 11.6 Å apart. There, at one mean-value k-point, away from Γ, VASP relaxed 13 defect structures with PBEsol, and then, with r²SCAN, the best at each charge that the defect held. A relaxation stops, often at its first step in the second functional, once it is predicted to gain under 4 meV more in the first or 8 meV in the second, and that gain is counted. One that runs out of steps may have up to 50 meV left. The size correction (after Kumagai and Oba) uses a static permittivity taken as 14.0 to 14.9 by axis. In our DFT code's perturbation theory with r²SCAN a polar vibration is too near zero in frequency to fix the permittivity, and that vibration is taken as real and very soft. That functional gives this crystal a direct gap of only 0.43 eV, so the permittivity is a rough one, from a coarse k-mesh that avoids the points of high symmetry.", "Aligned by the mean electrostatic potential, HSE06's valence-band top lies 0.62 eV below r²SCAN's, and its conduction-band bottom 0.12 eV above r²SCAN's, whose gap is 0.35 eV with the supercell's settings. These values leave out spin–orbit coupling, which hardly changes the ground state's gap. Unless it is said below, a deep level stays put while those edges move, so its depth changes by that edge's shift.", "The level (+1/−1) is where those two charges cross, but the charge 0 may be stable between them, since not every starting structure settled in the search for a distortion that traps its electron. The charge of −1 may not be stable at all, since the state at a charge of 0 may lie lower.", "At a charge of +1, it has 1 O at 0.98 Å, and 2 Ag atoms have moved 1.1 to 1.3 Å away from it. At a charge of −1, it has 1 O at 0.98 Å, and 2 Ag atoms have moved 1.0 to 1.3 Å away from it.", "By these energies the crystal can't form from O₂ at 1000 K and 1 bar (−1.10 eV for O), so the growth that needs the least of that gas is taken, whether or not it is the best. From H₂ gas at 1000 K and 1 bar, whatever else that would form, H⁺ costs −1.11 eV with the Fermi level at the valence-band top.", "Not every starting structure settled in the search for a distortion that traps an electron at a charge of +1, so a lower state at a charge of 0 may have been missed. In r²SCAN the lowest state at a charge of −1 came from the proton's own structure, and lies 1.69 eV below the best from the other starting structures. From +1 to that state the H stays bonded to O, and the highest filled orbital then has its largest share, 9%, on one Bi.", "These further numbers aren't settled. A state at a charge of 0 isn't counted, since some of the charge is in a band. If it is counted, then by r²SCAN's own states, at +1, 0 and −1, the metastable (+1/0) lies 0.00 eV below the conduction-band bottom. A carrier in a wide orbital is counted from its band edge there, and moves with it from r²SCAN to HSE06. The energy of so spread an electron depends on the cell. At its one k-point, the perfect crystal's lowest empty level lies 0.18 eV above the conduction-band bottom.", "H is bonded at −1 as it is at +1, so it isn't a hydride there, and the two electrons are on the host.", "Steam and hydrogen's other gaseous compounds are counted only as solids at 0 K, so in a crystal that hydrogen reduces easily the true formation energy is higher. With the Fermi level less than 0.44 eV above the valence-band top its energy is below zero, so it would form until it had pushed the Fermi level back.", "The level (+1/−1) lies so near the conduction-band bottom that the charge −1 may not be stable. Only its likeliest places were calculated, so a lower one may have been missed. Only the nearest neighbours are listed, so longer bonds may be left out.", "The remaining notes are on the crystal's structure and ground state.", "The ground state's band edges weren't searched for again with spin–orbit coupling, so its gap with that may be too wide."]}, "run_times": {"this_property": ["Our DFT code, r²SCAN single point (46 atoms, 16 k-points): 36 s on 4 vCPUs (Intel Xeon 6975P-C).", "Our DFT code, HSE06 single point with band energies (46 atoms, 9 k-points, bands at 1 k-point): 2.6 min on 32 vCPUs (AMD EPYC).", "Our DFT code, r²SCAN single point with band energies (46 atoms, 36 k-points, bands at 4 k-points): 46 s on 4 vCPUs (AMD EPYC 9R45).", "Our DFT code, r²SCAN DFPT permittivity and Born charges with their ground state (46 atoms, 16 k-points): 35 min on 16 vCPUs (AMD EPYC).", "Our DFT code, r²SCAN DFPT Γ-point phonons with their ground state (46 atoms, 16 k-points): 11 h on 16 vCPUs (AMD EPYC).", "pydefect, finite-size charge corrections, 14 runs: 2 to 3 s each on 4 vCPUs (AMD EPYC), summing to 31 s.", "Its runs, timed or not, include those on the perfect crystal, and any on an element, but not those behind its hull of competing phases."]}}